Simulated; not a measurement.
{"formula": "KPuCl5", "space_group": "C2/c", "property": "magnetic ground state among collinear orders", "method": {"name": "r²SCAN+rVV10", "program": "dft", "known_error": "On compounds of Ce, Yb and the actinides in our tests, it told rightly whether a magnet has a net moment or is an antiferromagnet in 29 of 41, and gave moments to 30 of 43 that have no magnetic order."}, "notes": ["The moments are spins alone, and a site's is that within a sphere whose radius is about 0.4 of its atom's shortest bond.", "A label such as Cl3 counts that element's sites, in the structure's order.", "The values with spin–orbit coupling rest on a further run, with no atom moved and the spins started along c. All the others leave it out. A small change in an actinide's spin doesn't show that the coupling matters little.", "A partly filled 5f shell has several states in r²SCAN, and a calculation can end in one that is up to 0.1 eV per atom above the lowest, with another gap and another ranking of the magnetic orders.", "The moments on plutonium are the spins alone, without the orbital moment, which opposes the spin and is usually as large or larger. The real moments on plutonium, and their order, may be quite different, or they may vanish.", "r²SCAN puts the filled 5f levels of plutonium too high and the empty ones too low, so the real gap may be much wider than r²SCAN's, as it was by 1.5 to 2 eV in our tests of three dioxides."], "caution": "Some of these results are doubtful; see the notes after them.", "structure": {"cell": {"a": 11.469, "b": 7.375, "c": 10.83, "beta": 114.19}, "sites": [["K", "4e", 0, 0.4902, 0.25], ["Pu", "4a", 0, 0, 0], ["Cl", "4e", 0, 0.0425, 0.25], ["Cl", "8f", 0.1093, 0.3094, 1.0267], ["Cl", "8f", 0.2086, 0.1679, 0.6249]], "relaxed_in": "r²SCAN+rVV10", "starting_structure": "a calculated one from the Alexandria database"}, "values": {"magnetic_order": "ferromagnetic", "kind_of_order_is_decided_in_this_method": false, "net_moment_μB_per_formula_unit": 4.0, "magnetisation_T": 0.22, "site_moments_μB": {"Pu": 3.83, "Cl3": -0.03}, "with_spin_orbit": {"sizes_of_spin_moments_μB": {"Pu": 3.64}, "net_spin_moment_μB_per_formula_unit": 3.84}, "without_it_on_the_same_k_points": {"sizes_of_spin_moments_μB": {"Pu": 3.83}, "net_spin_moment_μB_per_formula_unit": 4.0}}, "ground_state": {"method": "r²SCAN+rVV10", "program": "dft", "energy_above_hull_meV_per_atom": 57}, "notes_on_the_results": {"notes": ["By their coarse meshes of k-points, the list's energies can be several meV off.", "The crystal's relaxation moved far from the starting structure.", "The magnetic order is undecided, since the lowest states are too close to rank with confidence. One of them has opposed spins and no net moment, and the values are for another. The pairs that Cl bridges at over 140° are Pu–Cl–Pu at 5.42 Å (167°).", "No state is clearly lower than this one, of those found from 13 collinear starts. The list's distances and energies, per Pu, are from rougher runs with fewer k-points, on the structure relaxed from parallel spins. With the two compared states relaxed and with the full k-points, the best other state (spins opposed in half of the pairs at 5.42 Å, none at 6.82 Å and none at 7.37 Å) lies 0.1 meV per Pu lower. That is so slight that parallel spins are shown by convention. The gap depends on the order: in r²SCAN+rVV10 and on the same k-points, another state, with opposed spins and no net moment, has a gap that is 0.12 eV wider. The list leaves out further states, from +29 up.", "The best other state, which lay at +29 meV per Pu in the rougher runs, has relaxed into a structure that differs from the ground state's by a strain of up to 1.6% and shifts of up to 0.14 Å. A start with parallel spins that is relaxed from there reaches no clearly lower form."]}}